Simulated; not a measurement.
{"material": "P2₁/m TaSe₃(10-1) on Pnma IrSi(010)", "family": "joints between two conductors", "design": {"substrate": "IrSi", "film": "TaSe3", "fit": 1}, "method": "One abrupt interface between two stoichiometric slabs in vacuum, at 0 K, with the film strained to the substrate. Indices are on the axes of each space group's standard setting. Each crystal was relaxed beforehand in r²SCAN+rVV10 in VASP. The learned potential PET-MAD ranked its faces and endings, and with D3 chose the arrangement, and but for magnetic metals and some other magnets set the film's thinning and inner displacements and each slab's far face, which DFT holds as they are. r²SCAN+rVV10 in our DFT code (PAW, 480 eV, dipole correction) relaxed up to 6 Å on each side of the interface, and the same atoms of each slab alone, for up to three pairs of endings. The values are those of the pair with the highest work of separation less the cost of its two cuts, which is the potential's less what the bare slabs gain in DFT.", "check_against_measurements": {"summary": "The works were compared with published values for 30 pairs. The 6 pairs of solid elements, whose values rest on estimated surface energies, were 0.27 J/m² off (root mean square), but the 24 of a metal on a carbide, nitride or boride, mostly measured as liquid drops and then raised by 28% (the median by which the solid metals' calculated surface energies exceed their liquids' measured surface tensions), were 1.3 J/m² too high on average, and their differences hardly beat predicting none (1.15 against 1.26 J/m²). The work functions of 41 faces, nearly all of elements, were 0.31 eV off, and 0.11 eV too low on average. Works between other compounds, and the distance, are unchecked. About a fifth of the library was added after this comparison: most of its magnets, ordered alloys and semimetals, every crystal of over 24 atoms, and those with Pr, Nd or a noble gas.", "properties": {"work of separation": {"bar": "missed, with an error in a change of 1.18 J/m², against a bar of 0.45 and 1.44 for predicting no change", "least_change_taken_as_resolved": "1.45 J/m²"}, "contact potential": {"bar": "missed, with an error in a change of 0.41 eV, against a bar of 0.30 and 0.82 for predicting no change", "least_change_taken_as_resolved": "0.45 eV"}}}, "warnings": ["Nothing tests how far the two crystals would react in time, or whether this interface could be grown. Other faces, endings or oxygen contents can give very different values."], "caution": "Some of these results are doubtful; see the notes after them.", "substrate": {"formula": "IrSi", "space_group": "Pnma", "lattice_lengths_A": [5.529, 3.248, 6.244], "face": "(010)", "cells_in_the_ending": 1, "outer_planes_before_relaxing": "Ir₂Si₂, Ir₂Si₂ at 1.6 Å", "on_the_relaxed_bare_face": "each element's outermost atom lies at a depth of 0.0 Å for Si and 0.1 Å for Ir", "bare_work_function_eV": 4.99}, "film": {"formula": "TaSe3", "space_group": "P2_1/m", "lattice_lengths_A": [9.876, 3.516, 10.539], "face": "(10-1)", "cells_in_the_ending": 1, "outer_planes_before_relaxing": "Se, Se at 0.4 Å, Se at 1.1 Å, Ta at 1.7 Å", "on_the_relaxed_bare_face": "each element's outermost atom lies at a depth of 0.0 Å for Se and 1.6 Å for Ta", "note": "The lattice lengths are the unstrained crystal's, and the bare levels the strained film's.", "bare_work_function_eV": 5.27}, "fit": "3 cells of TaSe₃(10-1) on 4 of IrSi(010), with [010] along [100], in 138.1 Å² and 224 atoms; the film is strained by +4.8% and +2.3% in the plane and −2.4% along its normal", "values": {"work_of_separation_J_per_m2": 1.04, "shortest_distance_across_A": 2.27, "contact_potential_eV": 0.28}, "standard_errors": {}, "definitions": {"work_of_separation_J_per_m2": "The energy to part the interface into two relaxed slabs, with the film still strained.", "shortest_distance_across_A": "The shortest distance between an atom of the substrate and one of the film.", "contact_potential_eV": "The film's work function less the substrate's, on the bare faces that join."}, "search": ["the learned potential PET-MAD, with D3's dispersion, relaxed 32 placings, and has a work of separation of 1.02 J/m² for this one", "IrSi ends, before relaxing and in one cell of its face, in Ir₂Si₂, Ir₂Si₂ at 1.6 Å", "TaSe₃ ends, before relaxing and in one cell of its face, in Se, Se at 0.4 Å, Se at 1.1 Å, Ta at 1.7 Å"], "other_endings": [], "bonding": "shortest distance across 2.27 Å (Se–Si, the film's atom first); contacts within 1.17 times their covalent radii and 0.7 Å of both atoms' shortest: Se–Si 4.3 per nm² at 2.27–2.44 Å, Se–Ir 4.3 per nm² at 2.44–2.71 Å", "structure": {"cell_A": [[11.058, 0.0, 0.0], [0.0, 12.487, 0.0], [0.0, 0.0, 40.96]], "symbols": "Ir Ir Si Si Ir Ir Si Si Ir Ir Si Si Ir Ir Si Si Ir Ir Si Si Ir Ir Si Si Ir Ir Si Si Ir Ir Si Si Ir Ir Si Si Ir Ir Si Si Ir Ir Si Si Ir Ir Si Si Ir Ir Si Si Ir Ir Si Si Ir Ir Si Si Ir Ir Si Si Ir Ir Si Si Ir Ir Si Si Ir Ir Si Si Ir Ir Si Si Ir Ir Si Si Ir Ir Si Si Ir Ir Si Si Ir Ir Si Si Ir Ir Si Si Ir Ir Si Si Ir Ir Si Si Ir Ir Si Si Ir Ir Si Si Ir Ir Si Si Ir Ir Si Si Ir Ir Si Si Se Se Se Ta Se Se Ta Se Se Ta Se Se Ta Se Se Se Se Se Se Ta Se Se Ta Se Se Ta Se Se Ta Se Se Se Se Se Se Ta Se Se Ta Se Se Ta Se Se Ta Se Se Se Se Se Se Ta Se Se Ta Se Se Ta Se Se Ta Se Se Se Se Se Se Ta Se Se Ta Se Se Ta Se Se Ta Se Se Se Se Se Se Ta Se Se Ta Se Se Ta Se Se Ta Se Se Se", "substrate_atoms": 128, "positions_from_the_learned_potential_A": [[2.85, 1.86, 6.85], [0.09, 1.27, 6.85], [3.8, 5.99, 6.73], [1.04, 3.38, 6.73], [2.78, 4.44, 8.15], [5.55, 4.92, 8.15], [1.76, 0.39, 8.27], [4.52, 2.73, 8.27], [2.75, 1.84, 9.93], [11.05, 1.28, 9.93], [3.77, 5.81, 9.9], [1.01, 3.56, 9.9], [2.75, 4.4, 11.54], [5.51, 4.97, 11.54], [1.76, 0.4, 11.54], [4.53, 2.72, 11.54], [2.72, 1.85, 13.16], [11.03, 1.3, 13.16], [3.77, 5.82, 13.19], [0.96, 3.53, 13.18], [2.72, 4.37, 14.85], [5.51, 4.95, 14.85], [1.73, 0.44, 14.83], [4.45, 2.7, 14.78], [2.7, 1.75, 16.58], [11.02, 1.32, 16.71], [3.78, 5.9, 16.37], [0.9, 3.53, 16.56], [2.69, 4.38, 17.81], [5.44, 4.88, 17.86], [1.74, 0.31, 18.25], [4.49, 2.64, 17.93], [2.85, 8.1, 6.85], [0.09, 7.52, 6.85], [3.8, 12.24, 6.73], [1.04, 9.62, 6.73], [2.78, 10.69, 8.15], [5.55, 11.17, 8.15], [1.76, 6.64, 8.27], [4.52, 8.98, 8.27], [2.75, 8.08, 9.93], [11.05, 7.53, 9.93], [3.77, 12.05, 9.9], [1.01, 9.8, 9.9], [2.75, 10.64, 11.54], [5.51, 11.21, 11.54], [1.76, 6.64, 11.54], [4.53, 8.97, 11.54], [2.74, 8.08, 13.17], [11.03, 7.52, 13.18], [3.76, 12.1, 13.16], [1.0, 9.79, 13.18], [2.76, 10.7, 14.75], [5.54, 11.2, 14.77], [1.69, 6.61, 14.73], [4.52, 9.03, 14.72], [2.74, 8.14, 16.26], [11.06, 7.58, 16.42], [3.67, 12.02, 16.53], [0.98, 9.88, 16.55], [2.63, 10.61, 18.09], [5.37, 11.23, 17.99], [1.84, 6.6, 17.85], [4.45, 9.09, 17.83], [8.38, 1.86, 6.85], [5.62, 1.27, 6.85], [9.33, 5.99, 6.73], [6.56, 3.38, 6.73], [8.31, 4.44, 8.15], [0.02, 4.92, 8.15], [7.29, 0.39, 8.27], [10.05, 2.73, 8.27], [8.28, 1.84, 9.93], [5.52, 1.28, 9.93], [9.3, 5.81, 9.9], [6.54, 3.56, 9.9], [8.28, 4.4, 11.54], [11.04, 4.97, 11.54], [7.29, 0.4, 11.54], [10.06, 2.72, 11.54], [8.28, 1.83, 13.16], [5.51, 1.29, 13.17], [9.29, 5.79, 13.21], [6.54, 3.53, 13.19], [8.3, 4.36, 14.92], [11.04, 4.92, 14.84], [7.34, 0.43, 14.83], [10.05, 2.62, 14.89], [8.25, 1.77, 16.66], [5.49, 1.23, 16.3], [9.35, 5.86, 16.49], [6.56, 3.42, 16.43], [8.16, 4.44, 18.0], [10.95, 5.17, 18.26], [7.17, 0.3, 18.11], [9.91, 2.8, 18.14], [8.38, 8.1, 6.85], [5.62, 7.52, 6.85], [9.33, 12.24, 6.73], [6.56, 9.62, 6.73], [8.31, 10.69, 8.15], [0.02, 11.17, 8.15], [7.29, 6.64, 8.27], [10.05, 8.98, 8.27], [8.28, 8.08, 9.93], [5.52, 7.53, 9.93], [9.3, 12.05, 9.9], [6.54, 9.8, 9.9], [8.28, 10.64, 11.54], [11.04, 11.21, 11.54], [7.29, 6.64, 11.54], [10.06, 8.97, 11.54], [8.28, 8.06, 13.19], [5.51, 7.52, 13.16], [9.3, 12.08, 13.17], [6.55, 9.78, 13.17], [8.32, 10.69, 14.8], [0.01, 11.23, 14.8], [7.28, 6.62, 14.78], [10.06, 9.0, 14.78], [8.28, 8.11, 16.41], [5.49, 7.56, 16.36], [9.31, 12.0, 16.59], [6.56, 9.85, 16.48], [8.14, 10.64, 18.08], [10.93, 11.2, 18.15], [7.18, 6.59, 17.82], [9.96, 9.06, 17.99], [8.34, 8.83, 34.23], [8.35, 11.26, 33.8], [8.34, 1.51, 33.07], [6.5, 9.74, 32.56], [6.5, 7.01, 32.16], [8.35, 4.23, 32.08], [6.5, 2.4, 31.4], [6.5, 11.99, 31.01], [8.34, 9.29, 30.69], [8.35, 6.39, 30.29], [6.5, 4.56, 29.58], [8.35, 1.77, 29.54], [8.35, 11.54, 29.13], [6.5, 7.3, 28.62], [6.51, 10.03, 27.9], [6.5, 12.43, 27.46], [8.35, 3.19, 26.27], [8.35, 5.6, 25.83], [8.34, 8.32, 25.12], [6.5, 4.09, 24.6], [6.42, 1.4, 23.96], [8.38, 11.14, 24.27], [6.54, 9.34, 23.51], [6.51, 6.37, 23.03], [8.31, 3.62, 22.69], [8.5, 0.73, 22.46], [6.58, 11.55, 21.64], [8.41, 8.74, 21.7], [8.3, 6.01, 21.1], [5.38, 1.14, 19.68], [6.53, 4.25, 20.05], [6.59, 7.57, 19.79], [0.97, 8.83, 34.23], [0.97, 11.26, 33.8], [0.97, 1.51, 33.07], [10.19, 9.74, 32.56], [10.19, 7.01, 32.16], [0.97, 4.23, 32.08], [10.19, 2.4, 31.4], [10.19, 11.99, 31.01], [0.97, 9.29, 30.69], [0.98, 6.39, 30.29], [10.19, 4.56, 29.58], [0.97, 1.77, 29.54], [0.97, 11.54, 29.13], [10.19, 7.3, 28.62], [10.19, 10.03, 27.9], [10.19, 12.43, 27.46], [0.98, 3.19, 26.27], [0.97, 5.6, 25.83], [0.97, 8.32, 25.12], [10.19, 4.09, 24.6], [10.2, 1.38, 24.25], [0.99, 11.13, 24.23], [10.2, 9.29, 23.58], [10.17, 6.38, 23.06], [0.98, 3.65, 22.75], [0.87, 0.67, 22.35], [10.19, 11.29, 21.7], [0.92, 8.74, 21.71], [0.99, 6.11, 21.16], [9.9, 1.26, 20.37], [10.31, 4.34, 20.45], [10.16, 7.16, 19.6], [4.66, 8.83, 34.23], [4.66, 11.26, 33.8], [4.66, 1.51, 33.07], [2.82, 9.74, 32.56], [2.81, 7.01, 32.16], [4.66, 4.23, 32.08], [2.82, 2.4, 31.4], [2.82, 11.99, 31.01], [4.66, 9.29, 30.69], [4.66, 6.39, 30.29], [2.82, 4.56, 29.58], [4.66, 1.77, 29.54], [4.66, 11.54, 29.13], [2.82, 7.3, 28.62], [2.82, 10.03, 27.9], [2.82, 12.43, 27.46], [4.66, 3.19, 26.27], [4.66, 5.6, 25.83], [4.66, 8.32, 25.12], [2.82, 4.09, 24.6], [2.78, 1.38, 24.1], [4.63, 11.14, 24.14], [2.8, 9.28, 23.51], [2.87, 6.4, 23.0], [4.66, 3.66, 22.64], [4.46, 0.7, 22.19], [2.73, 11.3, 21.62], [4.7, 8.78, 21.71], [4.77, 6.08, 21.03], [2.29, 1.48, 20.41], [2.84, 4.48, 20.22], [2.87, 7.59, 19.71]], "relaxed_positions_A": [[2.85, 1.86, 6.85], [0.09, 1.27, 6.85], [3.8, 5.99, 6.73], [1.04, 3.38, 6.73], [2.78, 4.44, 8.15], [5.55, 4.92, 8.15], [1.76, 0.39, 8.27], [4.52, 2.73, 8.27], [2.75, 1.84, 9.93], [11.05, 1.28, 9.93], [3.77, 5.81, 9.9], [1.01, 3.56, 9.9], [2.75, 4.4, 11.54], [5.51, 4.97, 11.54], [1.76, 0.4, 11.54], [4.53, 2.72, 11.54], [2.74, 1.87, 13.17], [11.05, 1.29, 13.16], [3.75, 5.8, 13.19], [0.96, 3.54, 13.2], [2.71, 4.36, 14.87], [5.48, 4.95, 14.89], [1.75, 0.4, 14.81], [4.46, 2.68, 14.79], [2.71, 1.74, 16.53], [10.99, 1.27, 16.55], [3.79, 5.92, 16.39], [0.93, 3.46, 16.52], [2.71, 4.36, 17.8], [5.44, 4.88, 17.84], [1.63, 0.31, 18.14], [4.45, 2.61, 17.99], [2.85, 8.1, 6.85], [0.09, 7.52, 6.85], [3.8, 12.24, 6.73], [1.04, 9.62, 6.73], [2.78, 10.69, 8.15], [5.55, 11.17, 8.15], [1.76, 6.64, 8.27], [4.52, 8.98, 8.27], [2.75, 8.08, 9.93], [11.05, 7.53, 9.93], [3.77, 12.05, 9.9], [1.01, 9.8, 9.9], [2.75, 10.64, 11.54], [5.51, 11.21, 11.54], [1.76, 6.64, 11.54], [4.53, 8.97, 11.54], [2.76, 8.08, 13.15], [11.05, 7.5, 13.14], [3.73, 12.14, 13.14], [0.98, 9.77, 13.17], [2.73, 10.67, 14.72], [5.49, 11.23, 14.65], [1.72, 6.6, 14.72], [4.52, 9.05, 14.68], [2.81, 8.15, 16.22], [11.12, 7.56, 16.38], [3.74, 11.98, 16.52], [1.08, 9.81, 16.47], [2.65, 10.64, 18.1], [5.45, 11.38, 18.21], [1.86, 6.59, 17.84], [4.51, 9.2, 17.84], [8.38, 1.86, 6.85], [5.62, 1.27, 6.85], [9.33, 5.99, 6.73], [6.56, 3.38, 6.73], [8.31, 4.44, 8.15], [0.02, 4.92, 8.15], [7.29, 0.39, 8.27], [10.05, 2.73, 8.27], [8.28, 1.84, 9.93], [5.52, 1.28, 9.93], [9.3, 5.81, 9.9], [6.54, 3.56, 9.9], [8.28, 4.4, 11.54], [11.04, 4.97, 11.54], [7.29, 0.4, 11.54], [10.06, 2.72, 11.54], [8.29, 1.87, 13.16], [5.51, 1.3, 13.15], [9.29, 5.79, 13.2], [6.5, 3.54, 13.19], [8.25, 4.38, 14.91], [11.02, 4.94, 14.89], [7.27, 0.35, 14.73], [10.04, 2.69, 14.81], [8.24, 1.75, 16.4], [5.51, 1.21, 16.35], [9.32, 5.93, 16.42], [6.51, 3.39, 16.41], [8.15, 4.46, 17.86], [10.95, 5.11, 18.05], [7.41, 0.33, 18.13], [9.85, 2.75, 17.97], [8.38, 8.1, 6.85], [5.62, 7.52, 6.85], [9.33, 12.24, 6.73], [6.56, 9.62, 6.73], [8.31, 10.69, 8.15], [0.02, 11.17, 8.15], [7.29, 6.64, 8.27], [10.05, 8.98, 8.27], [8.28, 8.08, 9.93], [5.52, 7.53, 9.93], [9.3, 12.05, 9.9], [6.54, 9.8, 9.9], [8.28, 10.64, 11.54], [11.04, 11.21, 11.54], [7.29, 6.64, 11.54], [10.06, 8.97, 11.54], [8.29, 8.06, 13.2], [5.52, 7.49, 13.17], [9.31, 12.12, 13.15], [6.54, 9.73, 13.12], [8.27, 10.64, 14.68], [-0.03, 11.24, 14.81], [7.25, 6.6, 14.75], [10.09, 9.0, 14.75], [8.34, 8.15, 16.31], [5.53, 7.63, 16.35], [9.24, 12.0, 16.43], [6.52, 9.95, 16.42], [8.15, 10.58, 17.98], [10.92, 11.14, 17.91], [7.18, 6.64, 17.78], [10.01, 9.0, 17.99], [8.49, 8.85, 34.24], [8.49, 11.29, 33.81], [8.49, 1.54, 33.08], [6.65, 9.77, 32.56], [6.65, 7.03, 32.16], [8.49, 4.26, 32.08], [6.65, 2.43, 31.4], [6.65, 12.02, 31.01], [8.49, 9.32, 30.69], [8.5, 6.42, 30.29], [6.65, 4.59, 29.59], [8.49, 1.79, 29.54], [8.5, 11.57, 29.14], [6.65, 7.33, 28.62], [6.65, 10.05, 27.91], [6.65, 12.46, 27.46], [8.5, 3.22, 26.27], [8.49, 5.63, 25.83], [8.49, 8.34, 25.12], [6.65, 4.12, 24.61], [6.64, 1.42, 24.08], [8.49, 11.14, 24.26], [6.67, 9.32, 23.5], [6.63, 6.37, 23.0], [8.47, 3.67, 22.69], [8.51, 0.69, 22.4], [6.67, 11.49, 21.63], [8.56, 8.75, 21.68], [8.44, 6.01, 21.09], [4.81, 1.0, 19.79], [6.63, 4.23, 19.98], [6.69, 7.55, 19.79], [1.12, 8.85, 34.24], [1.12, 11.29, 33.81], [1.12, 1.54, 33.08], [10.34, 9.77, 32.56], [10.33, 7.03, 32.16], [1.12, 4.26, 32.08], [10.34, 2.43, 31.4], [10.34, 12.02, 31.01], [1.12, 9.32, 30.69], [1.12, 6.42, 30.29], [10.34, 4.59, 29.59], [1.12, 1.79, 29.54], [1.12, 11.57, 29.14], [10.34, 7.33, 28.62], [10.34, 10.05, 27.91], [10.34, 12.46, 27.46], [1.12, 3.22, 26.27], [1.12, 5.63, 25.83], [1.12, 8.34, 25.12], [10.34, 4.12, 24.61], [10.33, 1.43, 24.13], [1.14, 11.13, 24.29], [10.34, 9.35, 23.55], [10.31, 6.39, 23.03], [1.14, 3.68, 22.76], [1.13, 0.67, 22.45], [10.35, 11.44, 21.65], [1.05, 8.78, 21.69], [1.13, 6.09, 21.14], [8.6, 1.37, 19.95], [10.47, 4.31, 20.35], [10.24, 7.15, 19.56], [4.81, 8.85, 34.24], [4.81, 11.29, 33.81], [4.81, 1.54, 33.08], [2.96, 9.77, 32.56], [2.96, 7.03, 32.16], [4.81, 4.26, 32.08], [2.96, 2.43, 31.4], [2.96, 12.02, 31.01], [4.81, 9.32, 30.69], [4.81, 6.42, 30.29], [2.96, 4.59, 29.59], [4.81, 1.79, 29.54], [4.81, 11.57, 29.14], [2.97, 7.33, 28.62], [2.97, 10.05, 27.91], [2.97, 12.46, 27.46], [4.81, 3.22, 26.27], [4.81, 5.63, 25.83], [4.81, 8.34, 25.12], [2.97, 4.12, 24.61], [2.99, 1.43, 24.13], [4.81, 11.13, 24.23], [2.94, 9.32, 23.51], [2.99, 6.39, 23.0], [4.83, 3.66, 22.67], [4.77, 0.7, 22.38], [2.95, 11.42, 21.63], [4.79, 8.77, 21.68], [4.85, 6.05, 21.02], [1.24, 1.49, 20.15], [2.93, 4.38, 20.22], [2.94, 7.54, 19.7]], "largest_force_eV_per_A": 0.037}, "notes_on_the_results": {"warnings": ["The joined cell has rearranged, moving an atom of Se in TaSe₃ by 2.1 Å, and another search could end elsewhere.", "The crystals have begun to react or mix, and the values include that. These atoms have lost at least half of their shortest bonds to their own crystal, and are bonded to the other: 1 Se of TaSe₃ (from Ta to Si)."]}, "run_times": ["structure search with the learned potential PET-MAD and D3 (224 atoms): 319 s on 16 vCPUs (Intel Xeon).", "r²SCAN+rVV10 relaxation of a slab in our DFT code, 3 runs (96 to 224 atoms): 238 to 1,623 s each on 16 vCPUs (AMD EPYC).", "r²SCAN+rVV10 single point of a slab in our DFT code (224 atoms): 487 s on 60 vCPUs (AMD EPYC).", "r²SCAN+rVV10 single point of a slab in our DFT code, 2 runs (96 to 128 atoms): 147 to 260 s each on 16 vCPUs (AMD EPYC)."]}